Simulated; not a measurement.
{"material": "amorphous Si₃₈H₃₅C₂₇ at 2.136 g/cm³", "family": "covalent amorphous films", "design": {"base": "Si", "second": "H", "second_percent": 35, "third": "C", "third_percent": 27, "fourth": null, "fourth_percent": 0, "packing": 95}, "nominal_atomic_percent": {"C": 27.0, "H": 35.0, "Si": 38.0}, "method": "One cell of this glass, which learned potentials quenched from the melt and DFT then relaxed. One cell's values scatter about the glass's. Springs hindered gas molecules from forming while it was hot, and where there is Si they also hinder any O from bonding to C or H. The density is an input. So fast a quench leaves far more dangling bonds than a real film has, and the composition may really crystallise or unmix. VASP then calculated the cells in r²SCAN+rVV10 at one k-point, without spin. A cell counts as relaxed if no force is over 0.15 eV/Å. A learned potential proposes how the ions follow a strain or a field, and directions in which it slides are pinned. That can leave one cell's modulus a fifth too high. The moduli are Voigt's averages, an upper bound. Neighbours are counted within 0.4 Å of the sum of their covalent radii but not across four-membered rings, and their means are over the atoms other than hydrogen. The mean bond length averages each kind of bond's median, and leaves out bonds to hydrogen. The formation energy is from the elements' crystals and molecules, whose runs had their own cutoff and k-meshes, with no correction. The electrons' responses are plain r²SCAN's. The spectrum is of independent electrons on a finer mesh, with the empty bands raised by HSE06's shift. The index is at 633 nm, from ε∞ in a finite field, with that spectrum's dispersion. A defect's absorption can pull a cell's index below √ε∞.", "check_against_measurements": {"summary": "Against measurements on deposited films, at their measured densities, this method's mean error, and its root-mean-square error in a change, were: Young's modulus 15% high and 31% (9 cases, and 4 with no value); index 31% high and 76% (10 cases, and 7 with no value); dielectric constant κ 4% low and 23% (13 cases, and 1 with no value). Over amorphous materials of all sorts, they were 1% high and 2% for 50 bond lengths, and 1% high and 13% for 53 coordination numbers. The index did no better than predicting no change. No formation energy or thermal conductivity was compared.", "properties": {"Young's modulus": {"bar": "missed, with an error in a change of 31%, against a bar of 22% and 143% for predicting no change", "least_change_taken_as_resolved": "37%"}, "dielectric constant κ": {"bar": "missed, with an error in a change of 23%, against a bar of 15% and 40% for predicting no change", "least_change_taken_as_resolved": "27%"}, "mean bond length": {"bar": "missed, with an error in a change of 2.7% among films, against a bar of 2% and 22% for predicting no change", "least_change_taken_as_resolved": "4%"}, "mean coordination number": {"bar": "missed, with an error in a change of 13% (15% among films), against a bar of 10% and 69% for predicting no change", "least_change_taken_as_resolved": "17%"}}, "failed": {"refractive index": "an error in a change of 76%, against a bar of 3.5% and 18% for predicting no change"}}, "caution": "Some of these results are doubtful; see the notes after them.", "atoms_in_the_cell": {"C": 35, "H": 46, "Si": 50}, "density_g_per_cm3": 2.136, "youngs_modulus_gpa": 105.633, "mean_coordination": 3.976, "mean_bond_length_angstrom": 1.927, "formation_energy_ev_per_atom": 0.071, "pressure_gpa": -1.986, "static_dielectric_constant": 7.833, "refractive_index": 2.42, "bulk_modulus_gpa": 57.524, "shear_modulus_gpa": 44.237, "electronic_dielectric_constant": 5.351, "hse06_gap_between_levels_at_gamma_ev": 1.569, "failures": [], "structure_from_the_learned_potential": {"cubic_cell_side_angstrom": 11.33, "positions_angstrom": {"C": [[5.723, 11.168, 7.365], [8.52, 5.318, 8.197], [10.742, 7.226, 9.879], [1.441, 11.283, 10.692], [10.409, 3.062, 6.391], [2.042, 1.836, 1.856], [3.001, 8.56, 10.308], [8.384, 2.646, 1.566], [9.362, 1.084, 4.098], [2.446, 3.998, 4.075], [0.016, 4.62, 8.96], [3.09, 6.596, 5.292], [9.894, 9.789, 10.42], [0.72, 8.868, 0.962], [0.767, 9.804, 8.156], [9.869, 8.043, 7.287], [9.691, 4.438, 3.657], [3.895, 9.347, 7.96], [9.616, 7.051, 1.457], [1.721, 6.922, 8.033], [2.711, 0.949, 8.015], [1.837, 6.115, 0.027], [3.642, 10.216, 5.199], [2.224, 3.887, 7.118], [11.077, 1.28, 9.059], [0.653, 6.535, 3.102], [9.442, 7.436, 4.513], [10.374, 9.538, 3.226], [0.974, 8.568, 5.434], [0.191, 5.669, 5.815], [1.925, 2.97, 10.395], [11.241, 3.983, 1.255], [2.941, 8.202, 2.848], [8.734, 4.926, 10.869], [10.649, 0.641, 1.328]], "H": [[7.614, 9.016, 5.978], [6.662, 1.712, 10.842], [4.461, 6.833, 0.643], [7.472, 7.856, 8.554], [5.894, 2.578, 7.315], [7.278, 3.083, 4.038], [7.595, 3.663, 6.24], [3.1, 10.241, 1.054], [3.816, 1.154, 11.225], [6.108, 10.78, 3.939], [5.861, 1.614, 1.754], [7.394, 6.921, 6.402], [5.043, 9.061, 1.088], [1.359, 10.746, 2.815], [7.177, 4.941, 2.604], [8.388, 1.182, 4.585], [2.349, 1.013, 2.505], [4.327, 0.971, 3.451], [5.768, 8.616, 6.037], [4.698, 10.781, 9.937], [7.73, 1.348, 6.365], [5.734, 1.515, 5.147], [7.307, 9.417, 0.209], [6.019, 3.718, 0.582], [8.333, 10.384, 7.586], [5.836, 8.453, 10.011], [9.599, 0.47, 6.915], [4.315, 3.391, 2.201], [7.967, 11.272, 2.068], [4.589, 5.695, 3.052], [3.475, 4.379, 4.213], [7.893, 7.423, 10.689], [6.886, 6.337, 1.144], [5.622, 7.375, 4.343], [8.78, 2.333, 8.298], [8.109, 0.269, 11.173], [4.277, 5.749, 7.664], [6.231, 5.471, 9.804], [7.667, 8.701, 2.649], [5.468, 5.159, 5.198], [4.094, 6.15, 9.74], [7.579, 0.979, 8.783], [4.201, 2.793, 5.657], [4.253, 3.124, 8.876], [7.006, 3.253, 9.297], [10.169, 2.774, 10.62]], "Si": [[8.26, 7.033, 7.596], [10.862, 0.125, 10.803], [1.68, 4.345, 0.497], [10.045, 10.69, 4.732], [2.361, 1.439, 0.057], [9.74, 5.676, 5.056], [10.407, 2.696, 4.362], [0.23, 2.946, 9.719], [9.025, 0.965, 2.223], [6.676, 2.407, 0.809], [1.631, 7.422, 1.802], [8.077, 10.245, 10.582], [4.633, 10.888, 3.758], [8.854, 4.324, 6.635], [2.725, 2.847, 5.57], [8.184, 6.45, 0.446], [0.332, 7.295, 6.701], [1.222, 0.149, 8.854], [9.946, 1.711, 7.625], [0.37, 4.271, 7.061], [10.651, 5.463, 2.338], [2.275, 8.639, 8.485], [7.425, 4.639, 9.533], [1.592, 5.653, 4.497], [0.246, 2.229, 2.163], [9.058, 8.81, 5.76], [0.943, 6.213, 9.634], [4.143, 11.195, 8.309], [3.453, 6.816, 10.895], [6.27, 1.403, 6.511], [2.84, 3.453, 2.316], [2.717, 8.43, 4.69], [9.836, 5.583, 9.474], [2.027, 9.687, 0.012], [2.83, 2.828, 8.602], [8.057, 3.833, 3.027], [2.441, 0.389, 6.01], [7.261, 10.899, 8.464], [9.57, 3.603, 0.478], [4.584, 9.14, 9.652], [0.612, 10.236, 6.205], [4.036, 9.382, 2.144], [11.186, 8.039, 4.053], [9.049, 8.2, 2.855], [2.934, 5.815, 7.046], [0.144, 10.339, 2.066], [4.89, 9.705, 6.47], [4.723, 6.204, 4.434], [10.543, 8.84, 8.858], [10.533, 8.174, 0.127]]}}, "structure_relaxed_by_dft": {"cubic_cell_side_angstrom": 11.33, "positions_angstrom": {"C": [[5.729, 11.192, 7.357], [8.503, 5.33, 8.209], [10.715, 7.249, 9.855], [1.501, 11.287, 10.681], [10.409, 3.096, 6.396], [2.042, 1.854, 1.879], [3.032, 8.467, 10.3], [8.373, 2.652, 1.55], [9.347, 1.091, 4.095], [2.406, 4.034, 4.066], [0.007, 4.631, 8.979], [3.085, 6.628, 5.285], [9.932, 9.821, 10.427], [0.757, 8.896, 0.928], [0.757, 9.833, 8.14], [9.848, 8.062, 7.279], [9.679, 4.46, 3.646], [3.906, 9.392, 8.004], [9.626, 7.077, 1.442], [1.699, 6.947, 8.022], [2.72, 0.962, 7.931], [1.758, 6.141, 0.078], [3.594, 10.286, 5.212], [2.224, 3.928, 7.112], [11.087, 1.299, 9.094], [0.63, 6.556, 3.103], [9.43, 7.469, 4.51], [10.378, 9.552, 3.208], [0.951, 8.586, 5.434], [0.171, 5.692, 5.81], [1.941, 2.983, 10.412], [11.216, 3.97, 1.236], [2.912, 8.227, 2.845], [8.715, 4.971, 10.883], [10.663, 0.651, 1.323]], "H": [[7.572, 9.013, 5.974], [6.502, 1.541, 10.998], [4.475, 6.682, 0.552], [7.487, 7.891, 8.607], [5.899, 2.603, 7.304], [7.268, 3.09, 4.025], [7.598, 3.683, 6.252], [3.162, 10.255, 1.045], [3.876, 1.215, 0.003], [6.113, 10.766, 4.032], [5.851, 1.786, 1.968], [7.357, 6.948, 6.431], [5.065, 8.939, 1.127], [1.372, 10.772, 2.82], [7.161, 4.953, 2.572], [8.354, 1.176, 4.56], [2.361, 1.043, 2.538], [4.361, 0.952, 3.39], [5.67, 8.705, 5.957], [5.64, 9.618, 10.327], [7.704, 1.411, 6.29], [5.665, 1.555, 5.148], [7.376, 9.664, 0.26], [6.032, 3.725, 0.536], [8.347, 10.404, 7.575], [5.36, 7.465, 9.44], [9.56, 0.531, 6.946], [4.29, 3.473, 2.198], [7.958, 11.274, 2.039], [4.608, 5.699, 3.066], [3.436, 4.409, 4.198], [7.877, 7.504, 10.7], [6.88, 6.378, 1.166], [5.662, 7.369, 4.382], [8.816, 2.44, 8.347], [8.303, 0.46, 11.047], [4.278, 5.799, 7.664], [6.168, 5.395, 9.806], [7.658, 8.709, 2.615], [5.423, 5.137, 5.235], [3.839, 5.847, 9.734], [7.629, 1.051, 8.672], [4.171, 2.813, 5.611], [4.26, 3.142, 8.875], [7.079, 3.199, 9.356], [10.019, 2.75, 10.574]], "Si": [[8.231, 7.062, 7.622], [10.917, 0.133, 10.8], [1.642, 4.357, 0.49], [10.039, 10.701, 4.732], [2.413, 1.442, 0.077], [9.731, 5.704, 5.049], [10.392, 2.71, 4.382], [0.26, 2.964, 9.733], [9.021, 0.967, 2.204], [6.626, 2.399, 0.865], [1.618, 7.425, 1.785], [8.133, 10.391, 10.542], [4.642, 10.877, 3.777], [8.846, 4.361, 6.643], [2.692, 2.868, 5.553], [8.163, 6.508, 0.442], [0.322, 7.318, 6.704], [1.277, 0.18, 8.83], [9.944, 1.758, 7.659], [0.375, 4.303, 7.062], [10.64, 5.485, 2.318], [2.303, 8.67, 8.485], [7.411, 4.626, 9.551], [1.578, 5.69, 4.497], [0.245, 2.225, 2.154], [9.022, 8.841, 5.756], [0.924, 6.247, 9.63], [4.251, 11.301, 8.663], [3.403, 6.716, 10.855], [6.242, 1.406, 6.501], [2.815, 3.484, 2.31], [2.701, 8.465, 4.701], [9.823, 5.6, 9.477], [2.111, 9.667, 11.285], [2.851, 2.807, 8.552], [8.042, 3.847, 3.012], [2.439, 0.434, 6.058], [7.259, 10.964, 8.424], [9.544, 3.603, 0.442], [4.698, 8.804, 9.554], [0.613, 10.273, 6.188], [4.062, 9.361, 2.136], [11.183, 8.056, 4.044], [9.045, 8.222, 2.842], [2.93, 5.845, 7.048], [0.174, 10.342, 2.051], [4.839, 9.797, 6.517], [4.734, 6.215, 4.453], [10.54, 8.873, 8.842], [10.55, 8.206, 0.104]]}}, "notes_on_the_results": {"known_limit": "A later test found that the cells of amorphous Si₃₈H₃₅C₂₇ at 2.136 g/cm³ (a packing of 95) have partly unmixed. On average, H is 56% of the atoms in a cell's richer half and 15% in the other, where a random mix would give about 42% and 28%. The means over the cells may therefore depend on their size, and needn't be a uniform film's. "}, "run_times": ["melt and quenches on learned NEPs in LAMMPS, and an anneal on PET-MAD-S 1.6, 6 runs (131 to 132 atoms): 7,036 to 11,111 s each on 4 vCPUs (AMD EPYC).", "r²SCAN+rVV10 relaxation in VASP, 6 runs (131 to 132 atoms): 360 to 1,179 s each on 16 vCPUs (AMD EPYC, Intel Xeon).", "r²SCAN response to a field in VASP, 4 runs (131 to 132 atoms): 601 to 2,126 s each on 16 vCPUs (AMD EPYC, Intel Xeon).", "r²SCAN+rVV10 force constants in VASP, 4 runs (131 to 132 atoms): 485 to 924 s each on 16 vCPUs (AMD EPYC, Intel Xeon).", "r²SCAN+rVV10 elastic constants in VASP, 6 runs (131 to 132 atoms): 791 to 1,639 s each on 16 vCPUs (AMD EPYC).", "HSE06 levels in VASP, 4 runs (131 to 132 atoms): 86 to 151 s each on 16 vCPUs (AMD EPYC, Intel Xeon).", "r²SCAN optical spectrum in VASP, 4 runs (131 to 132 atoms): 421 to 594 s each on 16 vCPUs (AMD EPYC, Intel Xeon)."]}